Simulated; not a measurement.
{"formula": "PbAlIO6", "space_group": "P312", "property": "effective masses", "method": {"name": "r²SCAN without spin–orbit coupling or phonons, as the bare bands' conductivity masses, averaged over each edge's carriers at 300 K", "program": "The DFT code and BoltzTraP2 26.3.1", "known_error": "In our tests against HSE06 with spin–orbit coupling, r²SCAN's mean masses were 8% off for the electrons of 12 semiconductors and 13% off for the holes of nine, which were mostly too light."}, "notes": ["A carrier's mass is the harmonic mean over directions.", "The distance to the next band is the least at one k-point, among the states within 0.1 eV of the edge.", "Spin–orbit coupling on its heavy atoms can change the masses markedly.", "Coordinates of k are in the reciprocal axes of the conventional cell.", "The remaining notes are on the crystal's structure and ground state.", "The gap in r²SCAN is typically 20 to 30% too narrow, by our tests."], "values": {"electron_mass_mₑ": 0.63, "electron_masses_by_direction_mₑ": {"in the ab plane": 0.62, "along c": 0.65}, "electron_density_of_states_mass_mₑ": 0.59, "effective_density_of_conduction_states_at_300_K_per_cm3": 1.1e+19, "conduction_bottom_at": "A", "distance_to_the_next_conduction_band_eV": 2.82, "hole_mass_mₑ": 0.71, "hole_masses_by_direction_mₑ": {"in the ab plane": 1.0, "along c": 0.44}, "hole_density_of_states_mass_mₑ": 1.2, "effective_density_of_valence_states_at_300_K_per_cm3": 3.2e+19, "valence_top_at": "near k = (0.66, −0.33, 0.18)", "distance_to_the_next_valence_band_eV": 1.25}, "structure": {"cell": {"a": 5.055, "c": 5.474}, "sites": [["Pb", "1a", 0, 0, 0], ["Al", "1d", "1/3", "2/3", 0.5], ["I", "1f", "2/3", "1/3", 0.5], ["O", "6l", 0.3836, 0.0038, 0.6933]], "relaxed_in": "r²SCAN", "starting_structure": "a calculated one from the Alexandria database"}, "ground_state": {"method": "r²SCAN", "program": "dft", "energy_above_hull_meV_per_atom": 0, "magnetic_order": "none"}, "run_times": {"this_property": ["r²SCAN single point with band energies, 4 runs (9 atoms, 81 k-points): from 8 s (bands at 1 k-point) to 30 s (bands at 203 k-points) on 4 vCPUs (Intel Xeon), summing to 71 s.", "r²SCAN single point with band energies, 2 runs (9 atoms, 81 k-points, bands at 320 k-points): 5 to 8 s each on 16 vCPUs.", "BoltzTraP2, band interpolation and Boltzmann transport (9 atoms, 2 bands, 389 irreducible k-points): 5 s on 4 vCPUs (AMD EPYC).", "Together these used 8.5 vCPU-minutes."]}}